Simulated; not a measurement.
{"series": "Core levels after a step on hydroxylated monoclinic HfO₂(-111), with 2.3 terminal OH and 2.3 bridging OH per nm²: HfBr₄ loses one Br after another, the first as it arrives from the gas", "what_changes": "the number of ligands already lost", "about": "These values are gathered from the members' own records, and the series may have further members that aren't given here. A pair of members is compared in the methods that have both. The methods disagree on it if two put it in opposite orders, each by more than any stated margin, and it's otherwise too close to tell if one is within that margin. Signs are counted likewise. A percentage is null where the mean size is within the margin. Agreement between methods doesn't show that they're right.", "quantities": [{"quantity": "Hf 4f7/2 binding energy from the clean face's vacuum level, in eV", "methods_and_checks": ["Plane-wave PAW DFT in VASP 6.6.1, as the difference of total energies with and without a core hole, corrected on a surface for the hole's periodic images. Each functional takes the same structure, which r²SCAN+rVV10 in our DFT code relaxed, mostly from a learned potential's proposal. Each element's binding energies are tied to one measured line, so the functionals' agreement on their size shows little, and it's their changes between members that test them. The runs have a frozen core, and on our test molecules r²SCAN's 2p shifts of Al, Si, P and S were on average 6 to 7% larger than all-electron PySCF's, by up to 0.6 eV, and some metals' were off by as large a share or more. A small shift whose initial- and final-state parts nearly cancel can be off by a larger one. A member with unlike atoms of an element gives the sort that its note names. Unless the quantity names an element, that atom can be of another element from one member to the next, as the one that binds comes first. Outside metals each face has its own zero, its vacuum level, so a change of binding energy between faces includes that of their potentials, and spectra wouldn't show it as it stands. Members can differ in their site and coverage, and their own records have the known errors."], "members": [{"member": "0", "note": "4f7/2 of Hf in Br3Hf, bonded to 3 Br, and to 3 O of the surface; its own record has a doubt; its sort is unchecked against measurements", "r²SCAN": 21.84, "HSE06": 21.86, "PBEsol": 21.43}, {"member": "1", "note": "4f7/2 of Hf in Br2Hf, bonded to 2 Br, and to 3 O of the surface; its own record has a doubt; its sort is unchecked against measurements", "r²SCAN": 21.24, "HSE06": 21.23, "PBEsol": 20.89}], "agreement": {"margin": 0.1, "all methods": {"on_each_member's_sign": {"agree": 2, "disagree": 0}, "on_each_pair's_order": {"agree": 1, "disagree": 0}}, "HSE06 against r²SCAN": {"on_each_member's_sign": {"agree": 2, "disagree": 0}, "on_each_pair's_order": {"agree": 1, "disagree": 0}, "mean_difference": 0.005, "mean_absolute_difference_as_percent_of_the_mean_size": 0.1, "mean_absolute_difference_in_changes_between_members_as_percent_of_their_mean_size": 5.0}, "PBEsol against r²SCAN": {"on_each_member's_sign": {"agree": 2, "disagree": 0}, "on_each_pair's_order": {"agree": 1, "disagree": 0}, "mean_difference": -0.38, "mean_absolute_difference_as_percent_of_the_mean_size": 1.8, "mean_absolute_difference_in_changes_between_members_as_percent_of_their_mean_size": 10.0}}}, {"quantity": "Br 3d5/2 binding energy from the clean face's vacuum level, in eV", "methods_and_checks": ["Plane-wave PAW DFT in VASP 6.6.1, as the difference of total energies with and without a core hole, corrected on a surface for the hole's periodic images. Each functional takes the same structure, which r²SCAN+rVV10 in our DFT code relaxed, mostly from a learned potential's proposal. Each element's binding energies are tied to one measured line, so the functionals' agreement on their size shows little, and it's their changes between members that test them. The runs have a frozen core, and on our test molecules r²SCAN's 2p shifts of Al, Si, P and S were on average 6 to 7% larger than all-electron PySCF's, by up to 0.6 eV, and some metals' were off by as large a share or more. A small shift whose initial- and final-state parts nearly cancel can be off by a larger one. A member with unlike atoms of an element gives the sort that its note names. Unless the quantity names an element, that atom can be of another element from one member to the next, as the one that binds comes first. Outside metals each face has its own zero, its vacuum level, so a change of binding energy between faces includes that of their potentials, and spectra wouldn't show it as it stands. Members can differ in their site and coverage, and their own records have the known errors."], "members": [{"member": "0", "note": "3d5/2 of Br in Br3Hf, bonded to Hf, and to Hf of the surface; the mean of 1 at 73.72 and 1 at 74.09 in r²SCAN; its own record has a doubt; its sort is unchecked against measurements", "r²SCAN": 73.9, "HSE06": 73.94, "PBEsol": 73.93}, {"member": "1", "note": "3d5/2 of Br in Br2Hf, bonded to Hf, and to Hf of the surface; its own record has a doubt; its sort is unchecked against measurements", "r²SCAN": 73.75, "HSE06": 73.78, "PBEsol": 73.78}], "agreement": {"margin": 0.1, "all methods": {"on_each_member's_sign": {"agree": 2, "disagree": 0}, "on_each_pair's_order": {"agree": 1, "disagree": 0}}, "HSE06 against r²SCAN": {"on_each_member's_sign": {"agree": 2, "disagree": 0}, "on_each_pair's_order": {"agree": 1, "disagree": 0}, "mean_difference": 0.035, "mean_absolute_difference_as_percent_of_the_mean_size": 0.0, "mean_absolute_difference_in_changes_between_members_as_percent_of_their_mean_size": 6.7}, "PBEsol against r²SCAN": {"on_each_member's_sign": {"agree": 2, "disagree": 0}, "on_each_pair's_order": {"agree": 1, "disagree": 0}, "mean_difference": 0.03, "mean_absolute_difference_as_percent_of_the_mean_size": 0.0, "mean_absolute_difference_in_changes_between_members_as_percent_of_their_mean_size": 0.0}}}, {"quantity": "shift from the substrate's own line, of a surface atom that the species has changed, in eV", "methods_and_checks": ["Plane-wave PAW DFT in VASP 6.6.1, as the difference of total energies with and without a core hole, corrected on a surface for the hole's periodic images. Each functional takes the same structure, which r²SCAN+rVV10 in our DFT code relaxed, mostly from a learned potential's proposal. Each element's binding energies are tied to one measured line, so the functionals' agreement on their size shows little, and it's their changes between members that test them. The runs have a frozen core, and on our test molecules r²SCAN's 2p shifts of Al, Si, P and S were on average 6 to 7% larger than all-electron PySCF's, by up to 0.6 eV, and some metals' were off by as large a share or more. A small shift whose initial- and final-state parts nearly cancel can be off by a larger one. A member with unlike atoms of an element gives the sort that its note names. Unless the quantity names an element, that atom can be of another element from one member to the next, as the one that binds comes first. Outside metals each face has its own zero, its vacuum level, so a change of binding energy between faces includes that of their potentials, and spectra wouldn't show it as it stands. Members can differ in their site and coverage, and their own records have the known errors."], "members": [{"member": "0", "note": "1s of surface O bonded to 2 Hf, and to Hf of the species; its own record has a doubt; its sort is unchecked against measurements", "r²SCAN": -0.14, "HSE06": -0.13, "PBEsol": -0.15}, {"member": "1", "note": "4f7/2 of surface Hf bonded to 6 O, and to Br of the species; its own record has a doubt; its sort is unchecked against measurements", "r²SCAN": 0.09, "HSE06": 0.1, "PBEsol": 0.06}], "agreement": {"margin": 0.1, "all methods": {"on_each_member's_sign": {"agree": 1, "disagree": 0, "too_close_to_tell": 1}, "on_each_pair's_order": {"agree": 1, "disagree": 0}}, "HSE06 against r²SCAN": {"on_each_member's_sign": {"agree": 1, "disagree": 0, "too_close_to_tell": 1}, "on_each_pair's_order": {"agree": 1, "disagree": 0}, "mean_difference": 0.01, "mean_absolute_difference_as_percent_of_the_mean_size": 8.7, "mean_absolute_difference_in_changes_between_members_as_percent_of_their_mean_size": 0.0}, "PBEsol against r²SCAN": {"on_each_member's_sign": {"agree": 1, "disagree": 0, "too_close_to_tell": 1}, "on_each_pair's_order": {"agree": 1, "disagree": 0}, "mean_difference": -0.02, "mean_absolute_difference_as_percent_of_the_mean_size": 17.4, "mean_absolute_difference_in_changes_between_members_as_percent_of_their_mean_size": 8.7}}}]}